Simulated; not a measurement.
{"material": "amorphous Zr₀.₈Lu₀.₂O₁.₉ on GaN", "family": "amorphous insulators on GaN and silicon carbide", "design": {"channel": "GaN", "host": "Zr", "guest": "Lu", "share": 0.2, "nitrogen": 0}, "what": "one periodic stack of amorphous Zr₀.₈Lu₀.₂O₁.₉ and GaN(0001), with two interfaces", "formula": "Ga120Lu8Zr32H18N120O85", "method": "Quenched from the melt with the learned potential PET-MAD, and partly relaxed in r²SCAN with the channel's inner planes held. The barriers use this stack's line-up, HSE06 edges for the channel, and dielectric-dependent PBE0 edges for the vibrating glass. The channel is two mirrored halves, whose backs are capped with hydrogen and face each other across a gap.", "check_against_measurements": {"summary": "Barriers for holes were compared with 18 photoemission values from three groups, mostly of simple oxides on GaN. A change of insulator within one group's values was 0.63 eV off, against 1.03 eV for predicting no change, but among the metal oxides alone it was hardly better than predicting no change. Barriers for electrons failed the same check (1.6 eV off, no better than no change), and oxynitrides, the interface's own dipole and the other properties are unchecked.", "properties": {"barrier for holes": {"bar": "missed, with an error in a change of 0.63 eV, where 0.5 was allowed and predicting no change gives 1.03", "least_change_taken_as_resolved": "0.65 eV"}}, "failed": {"barrier for electrons": "an error in a change of 1.63 eV, against a bar of 0.50 and 1.60 for predicting no change"}}, "known_limit": "Against 12 measured cases on GaN and SiC, ten of this method's conduction edges were within about 0.8 eV, as often high as low. MgO's was about 3 eV too low, and that of an oxide of Al and Ti 1.5 eV too high. So a change in the barrier for electrons between insulators was no better than predicting none.", "caveats": ["By our own rule, a cell is partly crystallised if its cations' strongest Bragg peak is over half a perfect crystal's. Glassy ones have 0.15 to 0.4 of it, and some lie between.", "The hybrid's gaps of these glasses can miss those of real films by about 2 eV either way. Silica's is 9.9 eV against a measured 8.9 (Afanas'ev and Stesmans, 2000), and MgO's barriers on GaN are 2.3 eV for holes and 0.1 for electrons, against a measured 1.2 and 2.8 (Supardan and colleagues, 2019)."], "against_photoemission": "This very pair wasn't compared. In the check's ZrO₂ on GaN, the insulator's conduction edge over the channel's valence edge is 0.32 eV below one group's measured value, and the barrier for holes is 0.75 eV above one group's measured value. This design may miss by another amount.", "quench_ps": 13.8, "partly_crystallised": false, "strongest_bragg_peak_of_the_cations": 0.222, "barriers_ev": {"electrons": 1.524, "holes": 0.989}, "r2scan_gap_at_one_k_point_ev": 2.354, "largest_force_left_ev_angstrom": 0.078, "structure_from_learned_potential": {"lattice_angstrom": [[9.567, 5.524, 0.0], [-9.567, 5.524, 0.0], [0.0, 0.0, 47.046]], "sites_fractional": [["Ga", 0.9993, 0.498, 0.5942], ["Ga", 0.1658, 0.8308, 0.597], ["Ga", 0.9932, 0.9973, 0.5952], ["Ga", 0.1698, 0.3373, 0.5965], ["Ga", 0.3351, 0.6642, 0.5978], ["Ga", 0.3239, 0.1615, 0.5945], ["Ga", 0.5076, 0.5046, 0.5964], ["Ga", 0.6689, 0.8378, 0.5973], ["Ga", 0.4968, 0.0061, 0.5973], ["Ga", 0.6642, 0.3331, 0.5979], ["Ga", 0.8337, 0.6638, 0.5956], ["Ga", 0.8402, 0.1727, 0.5965], ["N", 0.1696, 0.6665, 0.5833], ["N", 0.3291, 0.9972, 0.582], ["N", 0.1598, 0.1667, 0.5827], ["N", 0.3383, 0.5015, 0.5828], ["N", 0.4997, 0.8367, 0.5845], ["N", 0.496, 0.3316, 0.5832], ["N", 0.6708, 0.6723, 0.5826], ["N", 0.8307, 0.0021, 0.5822], ["N", 0.6689, 0.1683, 0.584], ["N", 0.8303, 0.4959, 0.5823], ["N", 1.0, 0.8326, 0.5826], ["N", 0.0049, 0.3359, 0.5815], ["Ga", 0.1678, 0.6671, 0.5415], ["Ga", 0.3328, 0.999, 0.5409], ["Ga", 0.1655, 0.1669, 0.5411], ["Ga", 0.3342, 0.5005, 0.5415], ["Ga", 0.4999, 0.834, 0.5422], ["Ga", 0.5, 0.3334, 0.5415], ["Ga", 0.6673, 0.6678, 0.5412], ["Ga", 0.8325, 0.0001, 0.5411], ["Ga", 0.6673, 0.1671, 0.542], ["Ga", 0.8324, 0.4989, 0.541], ["Ga", 0.0003, 0.8331, 0.5412], ["Ga", 0.0009, 0.3332, 0.5407], ["N", 0.0, 0.5, 0.5276], ["N", 0.1667, 0.8333, 0.5276], ["N", 0.0, 0.0, 0.5276], ["N", 0.1667, 0.3333, 0.5276], ["N", 0.3333, 0.6667, 0.5276], ["N", 0.3333, 0.1667, 0.5276], ["N", 0.5, 0.5, 0.5276], ["N", 0.6667, 0.8333, 0.5276], ["N", 0.5, 0.0, 0.5276], ["N", 0.6667, 0.3333, 0.5276], ["N", 0.8333, 0.6667, 0.5276], ["N", 0.8333, 0.1667, 0.5276], ["Ga", 0.0, 0.5, 0.486], ["Ga", 0.1667, 0.8333, 0.486], ["Ga", 0.0, 0.0, 0.486], ["Ga", 0.1667, 0.3333, 0.486], ["Ga", 0.3333, 0.6667, 0.486], ["Ga", 0.3333, 0.1667, 0.486], ["Ga", 0.5, 0.5, 0.486], ["Ga", 0.6667, 0.8333, 0.486], ["Ga", 0.5, 0.0, 0.486], ["Ga", 0.6667, 0.3333, 0.486], ["Ga", 0.8333, 0.6667, 0.486], ["Ga", 0.8333, 0.1667, 0.486], ["N", 0.1667, 0.6667, 0.4724], ["N", 0.3333, 1.0, 0.4724], ["N", 0.1667, 0.1667, 0.4724], ["N", 0.3333, 0.5, 0.4724], ["N", 0.5, 0.8333, 0.4724], ["N", 0.5, 0.3333, 0.4724], ["N", 0.6667, 0.6667, 0.4724], ["N", 0.8333, 1.0, 0.4724], ["N", 0.6667, 0.1667, 0.4724], ["N", 0.8333, 0.5, 0.4724], ["N", 0.0, 0.8333, 0.4724], ["N", 1.0, 0.3333, 0.4724], ["Ga", 0.1667, 0.6667, 0.4308], ["Ga", 0.3333, 1.0, 0.4308], ["Ga", 0.1667, 0.1667, 0.4308], ["Ga", 0.3333, 0.5, 0.4308], ["Ga", 0.5, 0.8333, 0.4308], ["Ga", 0.5, 0.3333, 0.4308], ["Ga", 0.6667, 0.6667, 0.4308], ["Ga", 0.8333, 1.0, 0.4308], ["Ga", 0.6667, 0.1667, 0.4308], ["Ga", 0.8333, 0.5, 0.4308], ["Ga", 0.0, 0.8333, 0.4308], ["Ga", 1.0, 0.3333, 0.4308], ["N", 0.0, 0.5, 0.4172], ["N", 0.1667, 0.8333, 0.4172], ["N", 0.0, 0.0, 0.4172], ["N", 0.1667, 0.3333, 0.4172], ["N", 0.3333, 0.6667, 0.4172], ["N", 0.3333, 0.1667, 0.4172], ["N", 0.5, 0.5, 0.4172], ["N", 0.6667, 0.8333, 0.4172], ["N", 0.5, 0.0, 0.4172], ["N", 0.6667, 0.3333, 0.4172], ["N", 0.8333, 0.6667, 0.4172], ["N", 0.8333, 0.1667, 0.4172], ["Ga", 0.0, 0.5, 0.3756], ["Ga", 0.1667, 0.8333, 0.3756], ["Ga", 0.0, 0.0, 0.3756], ["Ga", 0.1667, 0.3333, 0.3756], ["Ga", 0.3333, 0.6667, 0.3756], ["Ga", 0.3333, 0.1667, 0.3756], ["Ga", 0.5, 0.5, 0.3756], ["Ga", 0.6667, 0.8333, 0.3756], ["Ga", 0.5, 0.0, 0.3756], ["Ga", 0.6667, 0.3333, 0.3756], ["Ga", 0.8333, 0.6667, 0.3756], ["Ga", 0.8333, 0.1667, 0.3756], ["N", 0.1667, 0.6667, 0.362], ["N", 0.3333, 1.0, 0.362], ["N", 0.1667, 0.1667, 0.362], ["N", 0.3333, 0.5, 0.362], ["N", 0.5, 0.8333, 0.362], ["N", 0.5, 0.3333, 0.362], ["N", 0.6667, 0.6667, 0.362], ["N", 0.8333, 1.0, 0.362], ["N", 0.6667, 0.1667, 0.362], ["N", 0.8333, 0.5, 0.362], ["N", 0.0, 0.8333, 0.362], ["N", 1.0, 0.3333, 0.362], ["H", 0.3333, 1.0, 0.3403], ["H", 0.1667, 0.1667, 0.3403], ["H", 0.3333, 0.5, 0.3403], ["H", 0.5, 0.8333, 0.3403], ["H", 0.6667, 0.6667, 0.3403], ["H", 0.6667, 0.1667, 0.3403], ["H", 0.8333, 0.5, 0.3403], ["H", 0.0, 0.8333, 0.3403], ["H", 1.0, 0.3333, 0.3403], ["Ga", 0.9967, 0.5019, 0.999], ["Ga", 0.1633, 0.8256, 0.9992], ["Ga", 0.0003, 0.9974, 0.9989], ["Ga", 0.1662, 0.335, 0.0072], ["Ga", 0.3352, 0.6684, 0.9997], ["Ga", 0.3346, 0.1705, 0.002], ["Ga", 0.5004, 0.4995, 0.0015], ["Ga", 0.6697, 0.8345, 0.0014], ["Ga", 0.4988, 0.9995, 0.9994], ["Ga", 0.6663, 0.3377, 0.9978], ["Ga", 0.8328, 0.6675, 0.0006], ["Ga", 0.8369, 0.1657, 0.9982], ["N", 0.1665, 0.6629, 0.0135], ["N", 0.3308, 0.9981, 0.013], ["N", 0.1641, 0.1662, 0.0138], ["N", 0.3328, 0.5022, 0.0145], ["N", 0.5016, 0.8349, 0.0135], ["N", 0.5016, 0.3329, 0.0148], ["N", 0.6661, 0.6671, 0.0143], ["N", 0.8362, 0.0012, 0.0137], ["N", 0.6686, 0.1683, 0.011], ["N", 0.8319, 0.4998, 0.0138], ["N", 0.002, 0.8329, 0.0137], ["N", 0.9987, 0.336, 0.0133], ["Ga", 0.1664, 0.6662, 0.0549], ["Ga", 0.3329, 0.9988, 0.0549], ["Ga", 0.166, 0.1649, 0.056], ["Ga", 0.335, 0.5022, 0.0562], ["Ga", 0.5004, 0.8338, 0.0551], ["Ga", 0.5013, 0.3333, 0.0556], ["Ga", 0.6673, 0.667, 0.0555], ["Ga", 0.8341, 0.0005, 0.055], ["Ga", 0.667, 0.1673, 0.0539], ["Ga", 0.8327, 0.4998, 0.0549], ["Ga", 0.0006, 0.8333, 0.055], ["Ga", 0.998, 0.3341, 0.0556], ["N", 0.0, 0.5, 0.0688], ["N", 0.1667, 0.8333, 0.0688], ["N", 0.0, 0.0, 0.0688], ["N", 0.1667, 0.3333, 0.0688], ["N", 0.3333, 0.6667, 0.0688], ["N", 0.3333, 0.1667, 0.0688], ["N", 0.5, 0.5, 0.0688], ["N", 0.6667, 0.8333, 0.0688], ["N", 0.5, 0.0, 0.0688], ["N", 0.6667, 0.3333, 0.0688], ["N", 0.8333, 0.6667, 0.0688], ["N", 0.8333, 0.1667, 0.0688], ["Ga", 0.0, 0.5, 0.1104], ["Ga", 0.1667, 0.8333, 0.1104], ["Ga", 0.0, 0.0, 0.1104], ["Ga", 0.1667, 0.3333, 0.1104], ["Ga", 0.3333, 0.6667, 0.1104], ["Ga", 0.3333, 0.1667, 0.1104], ["Ga", 0.5, 0.5, 0.1104], ["Ga", 0.6667, 0.8333, 0.1104], ["Ga", 0.5, 0.0, 0.1104], ["Ga", 0.6667, 0.3333, 0.1104], ["Ga", 0.8333, 0.6667, 0.1104], ["Ga", 0.8333, 0.1667, 0.1104], ["N", 0.1667, 0.6667, 0.124], ["N", 0.3333, 1.0, 0.124], ["N", 0.1667, 0.1667, 0.124], ["N", 0.3333, 0.5, 0.124], ["N", 0.5, 0.8333, 0.124], ["N", 0.5, 0.3333, 0.124], ["N", 0.6667, 0.6667, 0.124], ["N", 0.8333, 1.0, 0.124], ["N", 0.6667, 0.1667, 0.124], ["N", 0.8333, 0.5, 0.124], ["N", 0.0, 0.8333, 0.124], ["N", 1.0, 0.3333, 0.124], ["Ga", 0.1667, 0.6667, 0.1656], ["Ga", 0.3333, 1.0, 0.1656], ["Ga", 0.1667, 0.1667, 0.1656], ["Ga", 0.3333, 0.5, 0.1656], ["Ga", 0.5, 0.8333, 0.1656], ["Ga", 0.5, 0.3333, 0.1656], ["Ga", 0.6667, 0.6667, 0.1656], ["Ga", 0.8333, 1.0, 0.1656], ["Ga", 0.6667, 0.1667, 0.1656], ["Ga", 0.8333, 0.5, 0.1656], ["Ga", 0.0, 0.8333, 0.1656], ["Ga", 1.0, 0.3333, 0.1656], ["N", 0.0, 0.5, 0.1792], ["N", 0.1667, 0.8333, 0.1792], ["N", 0.0, 0.0, 0.1792], ["N", 0.1667, 0.3333, 0.1792], ["N", 0.3333, 0.6667, 0.1792], ["N", 0.3333, 0.1667, 0.1792], ["N", 0.5, 0.5, 0.1792], ["N", 0.6667, 0.8333, 0.1792], ["N", 0.5, 0.0, 0.1792], ["N", 0.6667, 0.3333, 0.1792], ["N", 0.8333, 0.6667, 0.1792], ["N", 0.8333, 0.1667, 0.1792], ["Ga", 0.0, 0.5, 0.2208], ["Ga", 0.1667, 0.8333, 0.2208], ["Ga", 0.0, 0.0, 0.2208], ["Ga", 0.1667, 0.3333, 0.2208], ["Ga", 0.3333, 0.6667, 0.2208], ["Ga", 0.3333, 0.1667, 0.2208], ["Ga", 0.5, 0.5, 0.2208], ["Ga", 0.6667, 0.8333, 0.2208], ["Ga", 0.5, 0.0, 0.2208], ["Ga", 0.6667, 0.3333, 0.2208], ["Ga", 0.8333, 0.6667, 0.2208], ["Ga", 0.8333, 0.1667, 0.2208], ["N", 0.1667, 0.6667, 0.2344], ["N", 0.3333, 1.0, 0.2344], ["N", 0.1667, 0.1667, 0.2344], ["N", 0.3333, 0.5, 0.2344], ["N", 0.5, 0.8333, 0.2344], ["N", 0.5, 0.3333, 0.2344], ["N", 0.6667, 0.6667, 0.2344], ["N", 0.8333, 1.0, 0.2344], ["N", 0.6667, 0.1667, 0.2344], ["N", 0.8333, 0.5, 0.2344], ["N", 0.0, 0.8333, 0.2344], ["N", 1.0, 0.3333, 0.2344], ["H", 0.3333, 1.0, 0.2561], ["H", 0.1667, 0.1667, 0.2561], ["H", 0.3333, 0.5, 0.2561], ["H", 0.5, 0.8333, 0.2561], ["H", 0.6667, 0.6667, 0.2561], ["H", 0.6667, 0.1667, 0.2561], ["H", 0.8333, 0.5, 0.2561], ["H", 0.0, 0.8333, 0.2561], ["H", 1.0, 0.3333, 0.2561], ["Zr", 0.3857, 0.5084, 0.6614], ["O", 0.369, 0.7381, 0.9047], ["Zr", 0.9028, 0.032, 0.8604], ["O", 0.181, 0.1358, 0.7858], ["Zr", 0.9734, 0.6251, 0.6604], ["O", 0.9518, 0.8364, 0.7948], ["O", 0.4246, 0.8487, 0.7039], ["Lu", 0.7243, 0.7129, 0.6622], ["O", 0.9866, 0.5629, 0.9022], ["O", 0.4009, 0.3349, 0.6786], ["O", 0.8953, 0.1963, 0.6342], ["O", 0.5258, 0.6799, 0.685], ["Zr", 0.4683, 0.3551, 0.9345], ["Zr", 0.8333, 0.5295, 0.9347], ["Zr", 0.5059, 0.4989, 0.8261], ["Zr", 0.674, 0.1497, 0.7684], ["Zr", 0.4199, 0.7786, 0.7924], ["O", 0.9115, 0.0245, 0.9065], ["Zr", 0.6334, 0.8641, 0.716], ["O", 0.9967, 0.2512, 0.8743], ["O", 0.19, 0.8189, 0.7271], ["O", 0.4757, 0.978, 0.9592], ["O", 0.2166, 0.9531, 0.9046], ["O", 0.8293, 0.6365, 0.6344], ["O", 0.8857, 0.1757, 0.961], ["O", 0.2274, 0.4219, 0.6922], ["O", 0.1333, 0.8078, 0.6364], ["O", 0.8345, 0.7008, 0.9103], ["O", 0.3668, 0.3483, 0.8517], ["O", 0.4685, 0.0126, 0.6362], ["O", 0.9983, 0.9781, 0.9603], ["O", 0.1676, 0.5368, 0.8633], ["Zr", 0.8612, 0.5139, 0.733], ["O", 0.8306, 0.6774, 0.9616], ["Zr", 0.038, 0.208, 0.7823], ["O", 0.4698, 0.1278, 0.8656], ["O", 0.3285, 0.1705, 0.9629], ["O", 0.5134, 0.6423, 0.8589], ["Zr", 0.8672, 0.0517, 0.6644], ["O", 0.6777, 0.8431, 0.9614], ["Lu", 0.738, 0.2192, 0.6996], ["O", 0.9945, 0.4869, 0.6334], ["O", 0.4706, 0.4762, 0.9642], ["Zr", 0.9648, 0.222, 0.923], ["O", 0.8555, 0.4621, 0.6897], ["O", 0.281, 0.1203, 0.6328], ["O", 0.7003, 0.9904, 0.8541], ["O", 0.3166, 0.0398, 0.8126], ["O", 0.1965, 0.3719, 0.6361], ["O", 0.4067, 0.8357, 0.8402], ["Zr", 0.945, 0.4085, 0.872], ["Zr", 0.5136, 0.8342, 0.9376], ["O", 0.3609, 0.675, 0.7528], ["Zr", 0.8631, 0.6787, 0.8296], ["O", 0.8783, 0.256, 0.7826], ["O", 0.96, 0.5385, 0.8348], ["O", 0.6814, 0.8559, 0.6373], ["Lu", 0.5753, 0.0964, 0.8322], ["Zr", 0.8402, 0.8546, 0.9357], ["O", 0.4588, 0.1694, 0.9182], ["O", 0.3499, 0.6801, 0.9604], ["O", 0.5826, 0.9967, 0.9053], ["O", 0.4538, 0.0486, 0.7574], ["Zr", 0.2956, 0.1268, 0.8806], ["Lu", 0.2787, 0.4279, 0.8839], ["O", 0.3297, 0.1712, 0.7364], ["O", 0.8762, 0.5732, 0.7761], ["O", 0.5879, 0.9725, 0.7951], ["Zr", 0.3041, 0.9996, 0.9423], ["O", 0.6458, 0.7911, 0.9066], ["Zr", 0.2263, 0.669, 0.7196], ["O", 0.2765, 0.2531, 0.908], ["Zr", 0.2295, 0.2334, 0.7063], ["Lu", 0.1669, 0.6139, 0.9313], ["O", 0.5913, 0.2303, 0.7976], ["Zr", 0.391, 0.1789, 0.7799], ["Zr", 0.6532, 0.6113, 0.8877], ["O", 0.6577, 0.4291, 0.9072], ["O", 0.6746, 0.8011, 0.753], ["Zr", 0.3633, 0.0074, 0.7191], ["O", 0.6772, 0.018, 0.6789], ["O", 0.5407, 0.5359, 0.6354], ["O", 0.6255, 0.3123, 0.6361], ["O", 0.9622, 0.9712, 0.6346], ["O", 0.743, 0.2677, 0.859], ["O", 0.435, 0.618, 0.8036], ["O", 0.2076, 0.6871, 0.8016], ["Zr", 0.1878, 0.7074, 0.8432], ["O", 0.5251, 0.1451, 0.6929], ["O", 0.1339, 0.5982, 0.681], ["Zr", 0.792, 0.7218, 0.767], ["O", 0.4397, 0.3845, 0.7875], ["O", 0.8416, 0.8183, 0.8538], ["O", 0.359, 0.6596, 0.6371], ["O", 0.0644, 0.1024, 0.6828], ["O", 0.9326, 0.2397, 0.6879], ["O", 0.8341, 0.2948, 0.9116], ["Zr", 0.4572, 0.1953, 0.6577], ["Zr", 0.5345, 0.8271, 0.8735], ["O", 0.6817, 0.5297, 0.8505], ["O", 0.6654, 0.3709, 0.9592], ["O", 0.1399, 0.4107, 0.9213], ["O", 0.7923, 0.879, 0.6935], ["O", 0.7016, 0.0586, 0.7333], ["O", 0.1179, 0.066, 0.8581], ["O", 0.9658, 0.7834, 0.6794], ["O", 0.0822, 0.8093, 0.8403], ["O", 0.054, 0.5303, 0.7431], ["O", 0.2664, 0.0541, 0.687], ["Lu", 0.4905, 0.859, 0.6578], ["O", 0.4704, 0.507, 0.9079], ["Zr", 0.1134, 0.994, 0.818], ["Zr", 0.1092, 0.9584, 0.6591], ["Zr", 0.0612, 0.392, 0.6627], ["O", 0.966, 0.082, 0.8178], ["O", 0.6922, 0.6297, 0.8021], ["O", 0.1763, 0.8115, 0.9599], ["Zr", 0.6287, 0.1955, 0.897], ["Lu", 0.3239, 0.4701, 0.7673], ["O", 0.1519, 0.3992, 0.7949], ["Lu", 0.0071, 0.4929, 0.7901], ["O", 0.9848, 0.5141, 0.9599], ["O", 0.7795, 0.6349, 0.7291], ["O", 0.1615, 0.2865, 0.7441], ["O", 0.724, 0.3137, 0.7395]]}, "structure_after_r2scan": {"lattice_angstrom": [[9.567, 5.524, 0.0], [-9.567, 5.524, 0.0], [0.0, 0.0, 47.046]], "sites_fractional": [["Ga", 0.9986, 0.4968, 0.5944], ["Ga", 0.1652, 0.8292, 0.5971], ["Ga", 0.9929, 0.9957, 0.5954], ["Ga", 0.1697, 0.3364, 0.5965], ["Ga", 0.3349, 0.6631, 0.5978], ["Ga", 0.3232, 0.16, 0.5946], ["Ga", 0.5068, 0.5031, 0.5963], ["Ga", 0.6685, 0.8369, 0.597], ["Ga", 0.4965, 0.0049, 0.597], ["Ga", 0.6639, 0.3317, 0.598], ["Ga", 0.8333, 0.6624, 0.5956], ["Ga", 0.8406, 0.1716, 0.5966], ["N", 0.169, 0.6651, 0.5834], ["N", 0.3285, 0.996, 0.582], ["N", 0.1594, 0.1655, 0.5827], ["N", 0.3382, 0.5006, 0.5828], ["N", 0.4994, 0.8356, 0.5843], ["N", 0.4955, 0.3301, 0.5832], ["N", 0.6705, 0.6711, 0.5827], ["N", 0.8311, 0.0013, 0.5822], ["N", 0.6693, 0.1675, 0.584], ["N", 0.83, 0.4947, 0.5822], ["N", 0.9998, 0.8315, 0.5827], ["N", 0.0049, 0.3352, 0.5816], ["Ga", 0.1678, 0.667, 0.5416], ["Ga", 0.3326, 0.9989, 0.541], ["Ga", 0.1654, 0.1669, 0.5412], ["Ga", 0.3341, 0.5002, 0.5415], ["Ga", 0.4999, 0.8338, 0.5422], ["Ga", 0.4998, 0.3333, 0.5416], ["Ga", 0.6673, 0.6677, 0.5413], ["Ga", 0.8327, 0.0002, 0.5411], ["Ga", 0.6673, 0.167, 0.542], ["Ga", 0.8323, 0.4988, 0.5411], ["Ga", 0.0003, 0.8331, 0.5413], ["Ga", 0.0008, 0.3332, 0.5408], ["N", 0.0, 0.5, 0.5276], ["N", 0.1667, 0.8333, 0.5276], ["N", 0.0, 0.0, 0.5276], ["N", 0.1667, 0.3333, 0.5276], ["N", 0.3333, 0.6667, 0.5276], ["N", 0.3333, 0.1667, 0.5276], ["N", 0.5, 0.5, 0.5276], ["N", 0.6667, 0.8333, 0.5276], ["N", 0.5, 0.0, 0.5276], ["N", 0.6667, 0.3333, 0.5276], ["N", 0.8333, 0.6667, 0.5276], ["N", 0.8333, 0.1667, 0.5276], ["Ga", 0.0, 0.5, 0.486], ["Ga", 0.1667, 0.8333, 0.486], ["Ga", 0.0, 0.0, 0.486], ["Ga", 0.1667, 0.3333, 0.486], ["Ga", 0.3333, 0.6667, 0.486], ["Ga", 0.3333, 0.1667, 0.486], ["Ga", 0.5, 0.5, 0.486], ["Ga", 0.6667, 0.8333, 0.486], ["Ga", 0.5, 0.0, 0.486], ["Ga", 0.6667, 0.3333, 0.486], ["Ga", 0.8333, 0.6667, 0.486], ["Ga", 0.8333, 0.1667, 0.486], ["N", 0.1667, 0.6667, 0.4724], ["N", 0.3333, 1.0, 0.4724], ["N", 0.1667, 0.1667, 0.4724], ["N", 0.3333, 0.5, 0.4724], ["N", 0.5, 0.8333, 0.4724], ["N", 0.5, 0.3333, 0.4724], ["N", 0.6667, 0.6667, 0.4724], ["N", 0.8333, 1.0, 0.4724], ["N", 0.6667, 0.1667, 0.4724], ["N", 0.8333, 0.5, 0.4724], ["N", 0.0, 0.8333, 0.4724], ["N", 1.0, 0.3333, 0.4724], ["Ga", 0.1667, 0.6667, 0.4308], ["Ga", 0.3333, 1.0, 0.4308], ["Ga", 0.1667, 0.1667, 0.4308], ["Ga", 0.3333, 0.5, 0.4308], ["Ga", 0.5, 0.8333, 0.4308], ["Ga", 0.5, 0.3333, 0.4308], ["Ga", 0.6667, 0.6667, 0.4308], ["Ga", 0.8333, 1.0, 0.4308], ["Ga", 0.6667, 0.1667, 0.4308], ["Ga", 0.8333, 0.5, 0.4308], ["Ga", 0.0, 0.8333, 0.4308], ["Ga", 1.0, 0.3333, 0.4308], ["N", 0.0, 0.5, 0.4172], ["N", 0.1667, 0.8333, 0.4172], ["N", 0.0, 0.0, 0.4172], ["N", 0.1667, 0.3333, 0.4172], ["N", 0.3333, 0.6667, 0.4172], ["N", 0.3333, 0.1667, 0.4172], ["N", 0.5, 0.5, 0.4172], ["N", 0.6667, 0.8333, 0.4172], ["N", 0.5, 0.0, 0.4172], ["N", 0.6667, 0.3333, 0.4172], ["N", 0.8333, 0.6667, 0.4172], ["N", 0.8333, 0.1667, 0.4172], ["Ga", 0.0, 0.5, 0.3756], ["Ga", 0.1667, 0.8333, 0.3756], ["Ga", 0.0, 0.0, 0.3756], ["Ga", 0.1667, 0.3333, 0.3756], ["Ga", 0.3333, 0.6667, 0.3756], ["Ga", 0.3333, 0.1667, 0.3756], ["Ga", 0.5, 0.5, 0.3756], ["Ga", 0.6667, 0.8333, 0.3756], ["Ga", 0.5, 0.0, 0.3756], ["Ga", 0.6667, 0.3333, 0.3756], ["Ga", 0.8333, 0.6667, 0.3756], ["Ga", 0.8333, 0.1667, 0.3756], ["N", 0.1667, 0.6667, 0.362], ["N", 0.3333, 1.0, 0.362], ["N", 0.1667, 0.1667, 0.362], ["N", 0.3333, 0.5, 0.362], ["N", 0.5, 0.8333, 0.362], ["N", 0.5, 0.3333, 0.362], ["N", 0.6667, 0.6667, 0.362], ["N", 0.8333, 1.0, 0.362], ["N", 0.6667, 0.1667, 0.362], ["N", 0.8333, 0.5, 0.362], ["N", 0.0, 0.8333, 0.362], ["N", 1.0, 0.3333, 0.362], ["H", 0.3333, 1.0, 0.3403], ["H", 0.1667, 0.1667, 0.3403], ["H", 0.3333, 0.5, 0.3403], ["H", 0.5, 0.8333, 0.3403], ["H", 0.6667, 0.6667, 0.3403], ["H", 0.6667, 0.1667, 0.3403], ["H", 0.8333, 0.5, 0.3403], ["H", 0.0, 0.8333, 0.3403], ["H", 1.0, 0.3333, 0.3403], ["Ga", 0.9974, 0.5024, 0.999], ["Ga", 0.1641, 0.8266, 0.9987], ["Ga", 0.0001, 0.9973, 0.9988], ["Ga", 0.1669, 0.3352, 0.0066], ["Ga", 0.3353, 0.6687, 0.9996], ["Ga", 0.3349, 0.1704, 0.0016], ["Ga", 0.4997, 0.4989, 0.0015], ["Ga", 0.6695, 0.8345, 0.0011], ["Ga", 0.4993, 0.9992, 0.9987], ["Ga", 0.6668, 0.3385, 0.9978], ["Ga", 0.8332, 0.6676, 0.0004], ["Ga", 0.8388, 0.1665, 0.9977], ["N", 0.1671, 0.6641, 0.0134], ["N", 0.3321, 0.9984, 0.0129], ["N", 0.1646, 0.1664, 0.0138], ["N", 0.333, 0.5027, 0.0146], ["N", 0.502, 0.8352, 0.0135], ["N", 0.5018, 0.3328, 0.0148], ["N", 0.6661, 0.667, 0.0141], ["N", 0.8362, 0.0013, 0.0136], ["N", 0.6695, 0.1686, 0.0107], ["N", 0.8325, 0.5004, 0.0138], ["N", 0.0026, 0.8329, 0.0137], ["N", 0.9995, 0.3364, 0.0133], ["Ga", 0.1665, 0.6664, 0.0547], ["Ga", 0.333, 0.9988, 0.0546], ["Ga", 0.1659, 0.1648, 0.0558], ["Ga", 0.3346, 0.5021, 0.0561], ["Ga", 0.5004, 0.834, 0.055], ["Ga", 0.5012, 0.3333, 0.0555], ["Ga", 0.6672, 0.6671, 0.0553], ["Ga", 0.834, 0.0005, 0.0548], ["Ga", 0.667, 0.1673, 0.0536], ["Ga", 0.8328, 0.4999, 0.0548], ["Ga", 0.0006, 0.8331, 0.0548], ["Ga", 0.998, 0.334, 0.0554], ["N", 0.0, 0.5, 0.0688], ["N", 0.1667, 0.8333, 0.0688], ["N", 0.0, 0.0, 0.0688], ["N", 0.1667, 0.3333, 0.0688], ["N", 0.3333, 0.6667, 0.0688], ["N", 0.3333, 0.1667, 0.0688], ["N", 0.5, 0.5, 0.0688], ["N", 0.6667, 0.8333, 0.0688], ["N", 0.5, 0.0, 0.0688], ["N", 0.6667, 0.3333, 0.0688], ["N", 0.8333, 0.6667, 0.0688], ["N", 0.8333, 0.1667, 0.0688], ["Ga", 0.0, 0.5, 0.1104], ["Ga", 0.1667, 0.8333, 0.1104], ["Ga", 0.0, 0.0, 0.1104], ["Ga", 0.1667, 0.3333, 0.1104], ["Ga", 0.3333, 0.6667, 0.1104], ["Ga", 0.3333, 0.1667, 0.1104], ["Ga", 0.5, 0.5, 0.1104], ["Ga", 0.6667, 0.8333, 0.1104], ["Ga", 0.5, 0.0, 0.1104], ["Ga", 0.6667, 0.3333, 0.1104], ["Ga", 0.8333, 0.6667, 0.1104], ["Ga", 0.8333, 0.1667, 0.1104], ["N", 0.1667, 0.6667, 0.124], ["N", 0.3333, 1.0, 0.124], ["N", 0.1667, 0.1667, 0.124], ["N", 0.3333, 0.5, 0.124], ["N", 0.5, 0.8333, 0.124], ["N", 0.5, 0.3333, 0.124], ["N", 0.6667, 0.6667, 0.124], ["N", 0.8333, 1.0, 0.124], ["N", 0.6667, 0.1667, 0.124], ["N", 0.8333, 0.5, 0.124], ["N", 0.0, 0.8333, 0.124], ["N", 1.0, 0.3333, 0.124], ["Ga", 0.1667, 0.6667, 0.1656], ["Ga", 0.3333, 1.0, 0.1656], ["Ga", 0.1667, 0.1667, 0.1656], ["Ga", 0.3333, 0.5, 0.1656], ["Ga", 0.5, 0.8333, 0.1656], ["Ga", 0.5, 0.3333, 0.1656], ["Ga", 0.6667, 0.6667, 0.1656], ["Ga", 0.8333, 1.0, 0.1656], ["Ga", 0.6667, 0.1667, 0.1656], ["Ga", 0.8333, 0.5, 0.1656], ["Ga", 0.0, 0.8333, 0.1656], ["Ga", 1.0, 0.3333, 0.1656], ["N", 0.0, 0.5, 0.1792], ["N", 0.1667, 0.8333, 0.1792], ["N", 0.0, 0.0, 0.1792], ["N", 0.1667, 0.3333, 0.1792], ["N", 0.3333, 0.6667, 0.1792], ["N", 0.3333, 0.1667, 0.1792], ["N", 0.5, 0.5, 0.1792], ["N", 0.6667, 0.8333, 0.1792], ["N", 0.5, 0.0, 0.1792], ["N", 0.6667, 0.3333, 0.1792], ["N", 0.8333, 0.6667, 0.1792], ["N", 0.8333, 0.1667, 0.1792], ["Ga", 0.0, 0.5, 0.2208], ["Ga", 0.1667, 0.8333, 0.2208], ["Ga", 0.0, 0.0, 0.2208], ["Ga", 0.1667, 0.3333, 0.2208], ["Ga", 0.3333, 0.6667, 0.2208], ["Ga", 0.3333, 0.1667, 0.2208], ["Ga", 0.5, 0.5, 0.2208], ["Ga", 0.6667, 0.8333, 0.2208], ["Ga", 0.5, 0.0, 0.2208], ["Ga", 0.6667, 0.3333, 0.2208], ["Ga", 0.8333, 0.6667, 0.2208], ["Ga", 0.8333, 0.1667, 0.2208], ["N", 0.1667, 0.6667, 0.2344], ["N", 0.3333, 1.0, 0.2344], ["N", 0.1667, 0.1667, 0.2344], ["N", 0.3333, 0.5, 0.2344], ["N", 0.5, 0.8333, 0.2344], ["N", 0.5, 0.3333, 0.2344], ["N", 0.6667, 0.6667, 0.2344], ["N", 0.8333, 1.0, 0.2344], ["N", 0.6667, 0.1667, 0.2344], ["N", 0.8333, 0.5, 0.2344], ["N", 0.0, 0.8333, 0.2344], ["N", 1.0, 0.3333, 0.2344], ["H", 0.3333, 1.0, 0.2561], ["H", 0.1667, 0.1667, 0.2561], ["H", 0.3333, 0.5, 0.2561], ["H", 0.5, 0.8333, 0.2561], ["H", 0.6667, 0.6667, 0.2561], ["H", 0.6667, 0.1667, 0.2561], ["H", 0.8333, 0.5, 0.2561], ["H", 0.0, 0.8333, 0.2561], ["H", 1.0, 0.3333, 0.2561], ["Zr", 0.3846, 0.5053, 0.6615], ["O", 0.3681, 0.7207, 0.9044], ["Zr", 0.8999, 0.0228, 0.8604], ["O", 0.1712, 0.1151, 0.7843], ["Zr", 0.9692, 0.6195, 0.6608], ["O", 0.9421, 0.8281, 0.7949], ["O", 0.4215, 0.8429, 0.7033], ["Lu", 0.7229, 0.7111, 0.6617], ["O", 0.9857, 0.5566, 0.9021], ["O", 0.3998, 0.3314, 0.6786], ["O", 0.8958, 0.1932, 0.6343], ["O", 0.5258, 0.6762, 0.6848], ["Zr", 0.4748, 0.3581, 0.9345], ["Zr", 0.8349, 0.5289, 0.9344], ["Zr", 0.5012, 0.4908, 0.8262], ["Zr", 0.6714, 0.1423, 0.7688], ["Zr", 0.4191, 0.7722, 0.7915], ["O", 0.9136, 0.0202, 0.9066], ["Zr", 0.629, 0.8586, 0.7155], ["O", 0.9834, 0.2379, 0.8737], ["O", 0.1896, 0.8152, 0.7266], ["O", 0.4773, 0.9748, 0.9589], ["O", 0.2188, 0.9614, 0.9043], ["O", 0.8273, 0.6325, 0.6342], ["O", 0.8935, 0.1772, 0.9608], ["O", 0.2255, 0.4177, 0.692], ["O", 0.1322, 0.8042, 0.6364], ["O", 0.8406, 0.7017, 0.9103], ["O", 0.3627, 0.343, 0.8528], ["O", 0.4683, 0.0105, 0.6359], ["O", 0.9974, 0.9757, 0.9605], ["O", 0.1642, 0.5295, 0.8628], ["Zr", 0.856, 0.5082, 0.7337], ["O", 0.8292, 0.6755, 0.9616], ["Zr", 0.0376, 0.1986, 0.7822], ["O", 0.4665, 0.1278, 0.8661], ["O", 0.3297, 0.1697, 0.9628], ["O", 0.508, 0.6326, 0.8591], ["Zr", 0.8664, 0.0484, 0.6646], ["O", 0.6765, 0.8419, 0.9612], ["Lu", 0.7367, 0.2152, 0.7002], ["O", 0.9917, 0.4833, 0.6335], ["O", 0.4654, 0.4724, 0.9645], ["Zr", 0.9673, 0.2182, 0.9221], ["O", 0.8519, 0.4585, 0.6903], ["O", 0.2797, 0.1177, 0.6328], ["O", 0.698, 0.9826, 0.8539], ["O", 0.3148, 0.0348, 0.8137], ["O", 0.1964, 0.3698, 0.636], ["O", 0.4024, 0.8291, 0.8405], ["Zr", 0.9416, 0.4, 0.8716], ["Zr", 0.5132, 0.8291, 0.937], ["O", 0.3584, 0.6678, 0.7521], ["Zr", 0.8579, 0.6632, 0.8276], ["O", 0.8774, 0.2468, 0.782], ["O", 0.9571, 0.5279, 0.8341], ["O", 0.6795, 0.8541, 0.637], ["Lu", 0.563, 0.0881, 0.8321], ["Zr", 0.8407, 0.8523, 0.9357], ["O", 0.463, 0.1728, 0.9186], ["O", 0.3483, 0.6787, 0.9605], ["O", 0.5698, 0.9864, 0.9045], ["O", 0.4473, 0.0372, 0.7579], ["Zr", 0.2965, 0.1367, 0.88], ["Lu", 0.2976, 0.447, 0.8851], ["O", 0.3321, 0.1678, 0.736], ["O", 0.8768, 0.5695, 0.7769], ["O", 0.5849, 0.9664, 0.7955], ["Zr", 0.3057, 0.0009, 0.9415], ["O", 0.6501, 0.7922, 0.9059], ["Zr", 0.223, 0.6636, 0.7194], ["O", 0.2825, 0.2623, 0.9085], ["Zr", 0.229, 0.228, 0.7062], ["Lu", 0.1662, 0.6096, 0.9308], ["O", 0.5863, 0.2224, 0.7974], ["Zr", 0.385, 0.1682, 0.7798], ["Zr", 0.6656, 0.6149, 0.8862], ["O", 0.6662, 0.4288, 0.9063], ["O", 0.6665, 0.7969, 0.7532], ["Zr", 0.3636, 0.0034, 0.7189], ["O", 0.676, 0.0137, 0.679], ["O", 0.5383, 0.532, 0.6353], ["O", 0.6249, 0.3096, 0.6361], ["O", 0.9601, 0.9661, 0.6347], ["O", 0.7385, 0.26, 0.8587], ["O", 0.4329, 0.6114, 0.8033], ["O", 0.2071, 0.6779, 0.8011], ["Zr", 0.1841, 0.6987, 0.8425], ["O", 0.5247, 0.1422, 0.6926], ["O", 0.1303, 0.5929, 0.6808], ["Zr", 0.7836, 0.7174, 0.7668], ["O", 0.4288, 0.3708, 0.7885], ["O", 0.8308, 0.8004, 0.854], ["O", 0.3588, 0.6575, 0.637], ["O", 0.0633, 0.0977, 0.6827], ["O", 0.931, 0.2359, 0.6879], ["O", 0.8321, 0.2871, 0.9115], ["Zr", 0.4567, 0.1928, 0.6576], ["Zr", 0.5334, 0.8214, 0.8728], ["O", 0.6777, 0.5191, 0.8496], ["O", 0.6661, 0.3735, 0.9594], ["O", 0.1398, 0.4095, 0.9202], ["O", 0.7906, 0.8752, 0.6936], ["O", 0.6949, 0.052, 0.7333], ["O", 0.114, 0.0562, 0.8581], ["O", 0.9637, 0.7794, 0.6793], ["O", 0.074, 0.7963, 0.8389], ["O", 0.0509, 0.5256, 0.7429], ["O", 0.2654, 0.0495, 0.6868], ["Lu", 0.4898, 0.8575, 0.6575], ["O", 0.4873, 0.5141, 0.9085], ["Zr", 0.1075, 0.9822, 0.8181], ["Zr", 0.1084, 0.9541, 0.659], ["Zr", 0.0594, 0.3875, 0.6625], ["O", 0.9659, 0.0749, 0.8182], ["O", 0.6831, 0.616, 0.801], ["O", 0.1778, 0.8139, 0.9595], ["Zr", 0.6274, 0.1918, 0.8968], ["Lu", 0.3233, 0.4633, 0.767], ["O", 0.1511, 0.3904, 0.7947], ["Lu", 0.0063, 0.4833, 0.7895], ["O", 0.9865, 0.5144, 0.96], ["O", 0.7688, 0.6247, 0.7298], ["O", 0.1615, 0.2807, 0.744], ["O", 0.7214, 0.3082, 0.7402]]}, "definitions": "The barrier for holes is the channel's valence edge less the insulator's, and that for electrons is the insulator's conduction edge less the channel's. By our own rule, the glass's valence edge passes over one filled level for every 20 anions, which in oxides usually puts it 0.2 to 0.7 eV under the highest, and with nitrogen can put it further. Its conduction edge passes over up to as many empty levels that are spread over fewer than ten atoms.", "run_times": ["r²SCAN and HSE06 on the channel's crystal (4 atoms): 11 s on 16 vCPUs (Intel Xeon).", "melt, quench and vibrations of the glass with PET-MAD, 6 runs (87 atoms): 1,240 to 1,305 s each on 4 vCPUs (AMD EPYC).", "r²SCAN relaxation of the glass in the DFT code, 6 runs (87 atoms): 275 to 957 s each on 16 vCPUs (Intel Xeon).", "levels of the glass in the DFT code, once with HSE06 and twice with dielectric-dependent PBE0, 6 runs (87 atoms): 251 to 501 s each on 16 vCPUs (Intel Xeon).", "melt and quench of the insulator on the channel with PET-MAD, 10 runs (293 atoms): 653 to 1,608 s each on 16 vCPUs (AMD EPYC, Intel Xeon).", "r²SCAN relaxation of the stack in the DFT code, 10 runs (383 atoms): 479 to 1,152 s each on 16 vCPUs (Intel Xeon)."]}